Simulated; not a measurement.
{"fragment": "NHNH", "formula": "H2N2", "face": "Ru(10-11)", "about": "Part of a network of reactions for the thermal atomic layer deposition of Ru on itself. The slab was cut from the crystal at rev-vdW-DF2's lattice (a = 2.711, c = 4.276 Å), and is 6.5 Å thick, with its lowest 50% of atoms held. In rev-vdW-DF2 its surface energy is 10% above that of the lowest face that was tried, (0001). In rev-vdW-DF2's tests of this slab with Cl, CO and an adatom, a finer k-mesh than the energies' moved an energy of adsorption by up to 0.02 eV (1.0%), a wider cell (where the site was the same) by 0.008 eV (0.4%), and more held layers by 0.09 eV (4.8%), where the percentages are of those energies' mean size.", "method": "Plane-wave PAW DFT. rev-vdW-DF2 made the structures and vibrations, from starts that learned potentials proposed, and r²SCAN+rVV10, optB88-vdW and RPBE are single points on those structures. optB88-vdW is close kin to rev-vdW-DF2, so their agreement shows little, and RPBE has no dispersion, so it binds large fragments too weakly. A star marks what is adsorbed. Each fragment is alone in its cell on a clean face, where a film that grows is crowded and rough. Energies are electronic, with no zero-point energy unless they say so. The slab is Ru56, with its lowest 28 atoms held, in a cell of 0.93 nm² by 22.5 Å, with a dipole correction. Its k-mesh is 2×2 shifted for structures and 3×3 for energies, which are extrapolated from a Gaussian smearing of 0.2 eV. Each energy had a search for lower electronic states. rev-vdW-DF2's also tested for a magnet, and the other methods have spin only where it found one. Free molecules and solids were relaxed in rev-vdW-DF2 too, in cells and meshes of their own, and each method has one cutoff for them and the slab. Atoms count as bonded within 1.22 times the sum of their covalent radii plus 0.1 Å, and hollows of different stacking aren't told apart. Wavenumbers are with the slab held still, so by the reduced mass the stretch of a bond to one of its atoms is too low, by up to about half where that atom is much the lighter.", "search": "The learned potential PET-MAD relaxed 40 starts, which were made by docking it at random sites. It then tried 16 changes to the lowest. Another learned potential relaxed 96 more starts. DFT relaxed 2 of the proposed structures.", "known_errors": ["Against 9 binding energies of H, O and small molecules on Ru, Rh and Ir, derived from measurements, the mean absolute error was 0.33 eV (29% of the mean size) in rev-vdW-DF2, 0.49 (43%) in r²SCAN+rVV10, 0.33 (29%) in optB88-vdW and 0.29 (25%) in RPBE. In rev-vdW-DF2, all of them were too strong. RPBE's error is mostly that of NH₃ and two alkanes, which it binds too weakly or not at all. In rev-vdW-DF2, 7 differences between them of over 0.2 eV (0.61 on average) were 25% off, and 100% had the right sign. So rev-vdW-DF2 missed our pass mark (0.2 eV and 25%, with differences under 50% off and 85% right in sign). Trends between faces are barely tested. No measured case had a halogen, a precursor or a large ligand, or was on Mo or a compound.", "A random 75 early fragments were searched again, about three times as hard and from another seed. In rev-vdW-DF2 that found a state over 0.1 eV lower (3% of a mean formation energy) in 6 of them, by at most 0.8 eV. The larger ones among them had had about 50 to 65 starts on PET-MAD, where later ones have 112."], "adsorption_energy_eV": {"reaction": "NHNH(g) → NHNH*", "rev-vdW-DF2": -3.41, "r²SCAN+rVV10": -3.68, "optB88-vdW": -3.32, "RPBE": -2.4, "range": "1.28 eV, 40% of their mean size (0.36 eV without RPBE)", "signs": "agree"}, "formation_energy_eV": {"reaction": "2 NH3(g) → NHNH* + 2 H2(g)", "rev-vdW-DF2": -0.16, "r²SCAN+rVV10": -0.1, "optB88-vdW": -0.15, "RPBE": 0.85, "range": "1.01 eV, 321% of their mean size (0.06 eV without RPBE)", "signs": "differ, but only by RPBE's"}, "desorption": {"about": "Whole, by detailed balance with an ideal gas, assuming that every collision sticks with no barrier, on 15 sites a nm². It may react sooner. The adsorbate's atoms vibrate harmonically on a rigid slab, with imaginary modes and those under 50 cm⁻¹ raised to that, which understates the entropy of what is loosely bound.", "°C": [200, 300, 400], "rev-vdW-DF2_zero_point_change_on_adsorbing_eV": 0.09, "free_energy_of_adsorption_at_10_Pa_eV": {"rev-vdW-DF2": [-2.06, -1.79, -1.52], "r²SCAN+rVV10": [-2.32, -2.05, -1.79], "optB88-vdW": [-1.97, -1.7, -1.43], "RPBE": [-1.04, -0.77, -0.51]}, "log10_rate_constant_per_s": {"rev-vdW-DF2": [-17.7, -11.6, -7.3], "r²SCAN+rVV10": [-20.6, -13.9, -9.3], "optB88-vdW": [-16.8, -10.8, -6.6], "RPBE": [-7.0, -2.7, 0.3], "range": [13.6, 11.2, 9.6], "range_without_RPBE": [3.8, 3.1, 2.7]}}, "in_rev-vdW-DF2": {"bonded": "N to 2 Ru (×2)", "bonds_to_the_slab_Å": {"N1–Ru(s)": [2.08, 2.08], "N3–Ru(s)": [2.08, 2.09]}, "own_bonds_Å": {"N1–H2": 1.03, "N1–N3": 1.43, "N3–H4": 1.03}, "bader_charge_e": -0.6, "bader_charges_e": {"N1": -0.68, "H2": 0.38, "N3": -0.68, "H4": 0.38}, "work_function_eV": {"clean": 5.2, "with_it": 4.42}, "d_band_centre_of_the_bonded_atoms_when_clean_eV": -1.38, "largest_move_of_a_slab_atom_Å": 0.1, "wavenumbers_cm-1": "276 342 445 451 517 618 633 907 1172 1317 3331 3347", "poses_and_their_eV_above_it_on_the_structures_mesh": [["N to 2 Ru (×2)", 0.0], ["N to 2 Ru (×2)", 0.07]], "structure_Å": "N1 0.00 0.00 1.37; H2 0.11 -0.39 2.31; N3 0.00 1.43 1.37; H4 0.10 1.82 2.32; Ru(s) 1.16 -0.63 -0.24; Ru(s) -1.50 -0.67 0.09; Ru(s) 1.16 2.06 -0.23; Ru(s) -1.50 2.10 0.09"}, "run_times": ["a search for a fragment's poses with the learned potential PET-MAD (60 atoms): 101 s on 16 vCPUs (Intel Xeon).", "relaxations with a learned potential, and not DFT (60 atoms): 12 s on one shared H100.", "rev-vdW-DF2 relaxation of a slab, 3 runs (56 to 60 atoms): 27 to 49 s each on 16 vCPUs (AMD EPYC).", "rev-vdW-DF2 single point on a slab, with a search for lower electronic states, 3 runs (56 to 60 atoms): 19 to 312 s each on 16 vCPUs (AMD EPYC).", "r²SCAN+rVV10 single point on a slab, with a search for lower electronic states, 2 runs (56 to 60 atoms): 134 to 180 s each on 16 vCPUs (AMD EPYC).", "optB88-vdW single point on a slab, with a search for lower electronic states, 2 runs (56 to 60 atoms): 38 to 45 s each on 16 vCPUs (AMD EPYC).", "RPBE single point on a slab, with a search for lower electronic states, 2 runs (56 to 60 atoms): 44 to 65 s each on 16 vCPUs (Intel Xeon).", "rev-vdW-DF2 force constants of an adsorbate by finite differences in the DFT code (60 atoms): 1,809 s on 16 vCPUs (Intel Xeon)."]}